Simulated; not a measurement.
{"subject": "A step of wet etching: the W–O bond of WO₂(OH)–OWO₂OH, attacked in water by Cl⁻, with 3 further water molecules", "context": "The cluster is a free molecule that stands for one site of WO₃, as on the metal in an oxidising bath, with no lattice to hold it. A metal starts with at most four neighbours here, fewer than it has in many solids, and so may react far more easily than its film. Its levels include its uptake of water, which is taken to be fast, so they aren't like for like with a nonmetal's. It can take up only the case's own few waters, which it shares with any second metal, so it may still have too few. The etchant is met in chloride baths. Clusters and etchants are crossed systematically, so this needn't be a workable etch, and one step's rate isn't a film's etch rate.", "cluster_smiles": "[O]=[W](=[O])([OH])[O:2][W:1](=[O])(=[O])[OH]", "etchant_smiles": "[Cl-:3]", "numbered_atoms": "1 is the centre, 2 leaves it, and 3 or an atom like it attacks. Protons on N, O, S and halogens are free to move, so the names are of the starting forms.", "total_charge": -1, "method": {"search": "A learned potential (OrbMol-v2), with a correction for the solvent that we fitted to DFT, searched at random for the complexes, intermediates and saddles, with protons passing directly or by way of the other molecules. It kept only paths on which the named etchant breaks the named bond, though a water may bind the centre too, and which leave the cluster's other bonds whole. So an attack by another of the molecules, on another bond or on a capping group may be faster. It also left out structures with a further bridge to a metal, which can be much lower. Most of that search ran on a quicker network that we taught to copy the potential, which then refined the lowest. A second search tried more of the waters on each metal, and other ways of sharing them and their protons, at the minima and saddles of the likelier paths, and a third did so again at those that then seemed to decide the barrier. DFT converged those that seemed clearly lower, and ωB97M-V chose among them. B3LYP-D4 binds each of a metal's ligands about 10 kJ/mol more weakly than ωB97M-V. That, and its liking for H₃O⁺, were then allowed for in choosing those forms, the paths and the side wells. All structures are closed shells, so no path by way of radicals, or of the solid's own electrons and holes, was searched.", "structures_and_vibrations": "B3LYP-D4 in PySCF, in a C-PCM continuum of water with SMD's radii (but at least 2 Å for metals), then converged the lowest candidates, followed each saddle downhill to both its ends by relaxations in short steps, and gave the vibrations, by differences of its forces. Its basis is def2-SVP on H to F, and def2-TZVP on heavier atoms without the main groups' f functions, with diffuse functions on N, chalcogens and halogens. Every structure, vibration and energy here is from DFT or beyond. ", "energies": "Final energies are single points by PySCF, in the def2-TZVPD basis with density fitting, in SMD's continuum of water at 25 °C, with SMD18's radii for Br and I and at least 2 Å for each metal. Elements past Kr have def2's scalar-relativistic core potentials, and there is no other relativity, no spin–orbit coupling and no counterpoise correction. The second continuum is C-PCM, with 1.2 times the van der Waals radii (1.32 Å for H, and at least 2.4 Å for metals) and no surface tensions. The values in a vacuum are on the same structures. There most ions with two or more negative charges don't bind their last electrons, which only the basis holds in. CCSD(T) is a composite estimate of its basis limit in a vacuum, with ωB97M-V's solvation energy added: Hartree–Fock in quadruple zeta, MP2's correlation extrapolated from triple and quadruple zeta (both by PySCF), and Psi4's DLPNO-CCSD(T) less its local MP2 in triple zeta, with its normal cut-offs, but for a tight one on pairs and looser ones on triples. The bases are jun-cc-pV(n+d)Z for H, B to F and Al to Cl, cc-pwCVnZ for the d block, and aug-cc-pwCVnZ less its highest diffuse shell for the heavier p block, with core potentials from Cu on. The d block's outer cores and the heavier p block's d shells are correlated, and other cores are frozen. On 14 small reactions of ours, the local approximation was 0.014 eV (0.6% of their mean size) from canonical CCSD(T) on average, and at most 0.04 eV (3%), and bound every complex a little too weakly.", "charges_and_bond_orders": "Charges, Wiberg's bond orders (both in intrinsic atomic orbitals) and frontier levels are ωB97M-V's in SMD. Atoms are numbered by their lines in that point's own structure, and angles are in degrees.", "free_energies": "A free energy adds to each method's energy the zero-point and thermal terms of a rigid rotor and harmonic oscillator, with Grimme's free-rotor entropy for soft modes, at 1 mol/L. Each state is the lowest arrangement that was found for it, with no symmetry number or entropy of conformers, so values are for one bond. Changes of conformer and of hydrogen bonds, the moves of protons away from an intermediate's centre or within the reactants' and products' complexes, and a metal's uptake of water are all taken to be fast.", "barriers_and_rates": "The barrier is the largest rise in free energy along the path, from the separate reactants, their complex, or any intermediate that is reached before that rise's top. B3LYP-D4, with estimated thermal terms, judges which minima off the path are so reached. But where such a minimum seemed deep enough to raise the barrier, and its way in lay within about 30 kJ/mol of that top, ωB97M-V at 25 °C settles it for all methods. Every method's barrier is along the path that is lowest by ωB97M-V, which needn't be its own lowest. Rates are Eyring's, with no tunnelling or recrossing. The continuum is that of pure water at 25 °C at every temperature, which is a rough stand-in for a hot or concentrated bath, and its own entropy is counted in the energy. Bringing molecules together costs a gas's entropy here, so a barrier from the separate reactants probably grows too fast with temperature, by roughly 15 kJ/mol in 100 K, and these rates give no reliable activation energy."}, "known_errors": "These calculations missed their check against measurements, in every method. On 31 measured rates of molecules in water, ωB97M-V's barriers are 13 kJ/mol (17%) off on average, which is over a hundredfold in rate. It orders 49 of 53 clearly different pairs of molecules' rates rightly, but its differences are about as far off as the measured ones are large. Against 19 etch rates of Si, Ge and their compounds, each taken as one site's barrier, it's 27 kJ/mol (30%) off, and orders only 16 of 21 clear pairs rightly, so it doesn't predict selectivities. Its 22 activation energies are 30 kJ/mol (51%) too low on average. No molecule tested an oxidation, fluoride's attack on Si, or any bond of Si or Ge but Si–O, and nothing tested HfO₂, ZrO₂, a low-k film or any III–V compound but AlN. For metals, ωB97M-V's barriers are 15 kJ/mol (29%) too low on average for eight exchanges on dissolved Al and Ga. Against nine etch rates of metals' oxides they are 44 (54%) too low, and order only 8 of 14 clear pairs rightly. In our own tests, three new searches in place of the one, with an earlier and less thorough way of following them up, moved 102 barriers by 4 kJ/mol (6%) on average, 13 of them by over 10, and by at most 26. Converging and vibrating the structures again in a triple-zeta basis on every atom moved 21 smaller cases' barriers by 1.2 kJ/mol (1.4%) on average, and by at most 4. The forces leave out the grid's response. Adding it, on a finer grid, moved 34 structures' free energies by 0.3 kJ/mol on average (0.4% of a typical barrier), and by at most 3.", "separate_reactants": {"about": "The zero of every level is the cluster alone at 1 mol/L, and the etchant together with its waters at 1 mol/L, each in the continuum. Its metal has taken up no more water there, so the other levels include any that it then binds. The etchant's waters are arranged as in a further search, for forms with fewer hydrogen bonds, whose softer vibrations lower the free energy. ", "cluster": {"centre": "W6", "centre's_charge": 2.16, "centre's_neighbours": [{"atoms": "W6–O5", "group": "O(W), which leaves", "length_ang": 1.892, "bond_order": 0.8, "charge": -0.81, "hydrogen_bonds_accepted": 0}, {"atoms": "W6–O7", "group": "OH", "length_ang": 1.877, "bond_order": 0.91, "charge": -0.78, "hydrogen_bonds_accepted": 0, "angle_from_the_leaving_atom": 113}, {"atoms": "W6–O8", "group": "O", "length_ang": 1.726, "bond_order": 1.68, "charge": -0.71, "hydrogen_bonds_accepted": 0, "angle_from_the_leaving_atom": 110}, {"atoms": "W6–O9", "group": "O", "length_ang": 1.725, "bond_order": 1.69, "charge": -0.71, "hydrogen_bonds_accepted": 0, "angle_from_the_leaving_atom": 109}], "highest_filled_eV": -11.31, "lowest_empty_eV": 0.129, "imaginary_modes_counted_as_real_per_cm": ["20i"]}, "etchant_with_its_waters": {"molecules": "Cl⁻ + 3 H₂O", "highest_filled_eV": -9.739, "imaginary_modes_counted_as_real_per_cm": ["16i"]}}, "mechanism": "binding first: the metal takes a new group, beside its waters or in place of one, and the bond breaks afterwards", "lowest_path_found": [{"point": "the reactants' complex", "molecules": "W₂H₆O₉ + Cl⁻ + H₂O", "free_energy_at_25_C_kJ_per_mol": {"ωB97M-V": -32.7, "PBE0-D3(BJ)": -33.0, "r²SCAN-D4": -44.4, "LC-ωPBE-D3(BJ)": -34.4, "ωB97M-V in C-PCM": -65.7}, "energy_without_thermal_terms_by_ωB97M-V_kJ_per_mol": -121.9, "centre": "W6", "centre's_charge": 2.14, "centre's_neighbours": [{"atoms": "W6–O5", "group": "O(W), which leaves", "length_ang": 1.835, "bond_order": 1.0, "charge": -0.82, "hydrogen_bonds_accepted": 0}, {"atoms": "W6–O7", "group": "O", "length_ang": 1.736, "bond_order": 1.64, "charge": -0.74, "hydrogen_bonds_accepted": 0, "angle_from_the_leaving_atom": 110}, {"atoms": "W6–O8", "group": "O", "length_ang": 1.75, "bond_order": 1.52, "charge": -0.77, "hydrogen_bonds_accepted": 1, "angle_from_the_leaving_atom": 109}, {"atoms": "W6–O9", "group": "OH", "length_ang": 1.871, "bond_order": 0.92, "charge": -0.8, "hydrogen_bonds_accepted": 0, "angle_from_the_leaving_atom": 112}]}, {"point": "saddle 1", "what": "Between the two ends of its descents, W6–Cl10 forms.", "unstable_mode_per_cm": "41i", "that_mode_mostly_changes": ["W6–Cl10"], "free_energy_at_25_C_kJ_per_mol": {"ωB97M-V": -29.6, "PBE0-D3(BJ)": -22.7, "r²SCAN-D4": -37.0, "LC-ωPBE-D3(BJ)": -28.9, "ωB97M-V in C-PCM": -74.5}, "energy_without_thermal_terms_by_ωB97M-V_kJ_per_mol": -117.4, "centre": "W6", "centre's_charge": 2.09, "centre's_neighbours": [{"atoms": "W6–O5", "group": "O(W), which leaves", "length_ang": 1.844, "bond_order": 0.95, "charge": -0.82, "hydrogen_bonds_accepted": 0}, {"atoms": "W6–O7", "group": "O", "length_ang": 1.737, "bond_order": 1.6, "charge": -0.77, "hydrogen_bonds_accepted": 0, "angle_from_the_leaving_atom": 111}, {"atoms": "W6–O8", "group": "O", "length_ang": 1.733, "bond_order": 1.65, "charge": -0.73, "hydrogen_bonds_accepted": 0, "angle_from_the_leaving_atom": 107}, {"atoms": "W6–O9", "group": "OH", "length_ang": 1.901, "bond_order": 0.85, "charge": -0.81, "hydrogen_bonds_accepted": 0, "angle_from_the_leaving_atom": 116}, {"atoms": "W6–Cl10", "group": "Cl", "length_ang": 3.272, "bond_order": 0.09, "charge": -0.73, "hydrogen_bonds_accepted": 3, "angle_from_the_leaving_atom": 77}]}, {"point": "intermediate 1", "what": "an intermediate with the bond whole, and a new group other than water on the metal", "molecules": "W₂H₈O₁₀Cl⁻", "free_energy_at_25_C_kJ_per_mol": {"ωB97M-V": -40.3, "PBE0-D3(BJ)": -26.4, "r²SCAN-D4": -47.6, "LC-ωPBE-D3(BJ)": -40.4, "ωB97M-V in C-PCM": -91.5}, "energy_without_thermal_terms_by_ωB97M-V_kJ_per_mol": -131.8, "centre": "W6", "centre's_charge": 2.01, "centre's_neighbours": [{"atoms": "W6–O5", "group": "O(W), which leaves", "length_ang": 1.908, "bond_order": 0.78, "charge": -0.84, "hydrogen_bonds_accepted": 0}, {"atoms": "W6–O7", "group": "O", "length_ang": 1.736, "bond_order": 1.65, "charge": -0.71, "hydrogen_bonds_accepted": 0, "angle_from_the_leaving_atom": 101}, {"atoms": "W6–O8", "group": "O", "length_ang": 1.752, "bond_order": 1.54, "charge": -0.74, "hydrogen_bonds_accepted": 1, "angle_from_the_leaving_atom": 98}, {"atoms": "W6–O9", "group": "OH", "length_ang": 1.947, "bond_order": 0.76, "charge": -0.84, "hydrogen_bonds_accepted": 0, "angle_from_the_leaving_atom": 151}, {"atoms": "W6–Cl10", "group": "Cl", "length_ang": 2.739, "bond_order": 0.28, "charge": -0.68, "hydrogen_bonds_accepted": 1, "angle_from_the_leaving_atom": 81}, {"atoms": "W6–O13", "group": "OH₂", "length_ang": 2.355, "bond_order": 0.2, "charge": -0.73, "hydrogen_bonds_accepted": 0, "angle_from_the_leaving_atom": 77}]}, {"point": "held point 1", "what": "No lower saddle was found for this part, in which W6–O5 breaks. In its place this is the structure relaxed with O5–W6 held apart, from which DFT falls to the bonded side when it's let go.", "force_left_on_that_bond_eV_per_ang": 0.03, "free_energy_at_25_C_kJ_per_mol": {"ωB97M-V": 2.7, "PBE0-D3(BJ)": 12.9, "r²SCAN-D4": -4.4, "LC-ωPBE-D3(BJ)": 3.1, "ωB97M-V in C-PCM": -45.4}, "energy_without_thermal_terms_by_ωB97M-V_kJ_per_mol": -84.2, "centre": "W6", "centre's_charge": 2.02, "centre's_neighbours": [{"atoms": "W6–O5", "group": "O(W), which leaves", "length_ang": 3.659, "bond_order": 0, "charge": -0.73, "hydrogen_bonds_accepted": 0}, {"atoms": "W6–O7", "group": "O", "length_ang": 1.728, "bond_order": 1.68, "charge": -0.71, "hydrogen_bonds_accepted": 0, "angle_from_the_leaving_atom": 175}, {"atoms": "W6–O8", "group": "OH", "length_ang": 1.953, "bond_order": 0.72, "charge": -0.81, "hydrogen_bonds_accepted": 1, "angle_from_the_leaving_atom": 70}, {"atoms": "W6–O9", "group": "O", "length_ang": 1.749, "bond_order": 1.56, "charge": -0.7, "hydrogen_bonds_accepted": 1, "angle_from_the_leaving_atom": 78}, {"atoms": "W6–Cl10", "group": "Cl", "length_ang": 2.553, "bond_order": 0.44, "charge": -0.64, "hydrogen_bonds_accepted": 0, "angle_from_the_leaving_atom": 78}, {"atoms": "W6–O11", "group": "OH", "length_ang": 1.928, "bond_order": 0.8, "charge": -0.83, "hydrogen_bonds_accepted": 0, "angle_from_the_leaving_atom": 74}]}, {"point": "the products' complex", "molecules": "WH₅O₅Cl + WHO₄⁻ + H₂O", "free_energy_at_25_C_kJ_per_mol": {"ωB97M-V": 1.2, "PBE0-D3(BJ)": 0.8, "r²SCAN-D4": -10.0, "LC-ωPBE-D3(BJ)": 0.7, "ωB97M-V in C-PCM": -35.2}, "energy_without_thermal_terms_by_ωB97M-V_kJ_per_mol": -84.3, "centre": "W6", "centre's_charge": 1.95, "centre's_neighbours": [{"atoms": "W6–O5", "group": "O(W), which leaves", "length_ang": 4.399, "bond_order": 0, "charge": -0.83, "hydrogen_bonds_accepted": 1}, {"atoms": "W6–O7", "group": "O", "length_ang": 1.735, "bond_order": 1.68, "charge": -0.7, "hydrogen_bonds_accepted": 0}, {"atoms": "W6–O8", "group": "O", "length_ang": 1.734, "bond_order": 1.68, "charge": -0.7, "hydrogen_bonds_accepted": 0}, {"atoms": "W6–O9", "group": "OH", "length_ang": 1.893, "bond_order": 0.86, "charge": -0.81, "hydrogen_bonds_accepted": 0}, {"atoms": "W6–Cl10", "group": "Cl", "length_ang": 2.456, "bond_order": 0.56, "charge": -0.56, "hydrogen_bonds_accepted": 0}, {"atoms": "W6–O11", "group": "OH₂", "length_ang": 2.312, "bond_order": 0.23, "charge": -0.74, "hydrogen_bonds_accepted": 0}, {"atoms": "W6–O13", "group": "OH₂", "length_ang": 2.274, "bond_order": 0.26, "charge": -0.75, "hydrogen_bonds_accepted": 0}]}], "barrier": {"at_25_C_kJ_per_mol": {"ωB97M-V": 43.0, "PBE0-D3(BJ)": 46.0, "r²SCAN-D4": 43.2, "LC-ωPBE-D3(BJ)": 43.5, "ωB97M-V in C-PCM": 56.4}, "range_over_the_methods_kJ_per_mol": 13.4, "that_range_as_percent_of_ωB97M-V's_barrier": 31, "by_ωB97M-V_it_runs": "from intermediate 1 to held point 1", "its_parts_by_ωB97M-V_kJ_per_mol": {"energy_in_a_vacuum": 31.2, "the_continuum": 16.4, "zero_point_energy": -5.1, "thermal_enthalpy": -1.4, "minus_T_times_entropy": 1.8}, "the_same_rise_by_the_structures'_B3LYP-D4_kJ_per_mol": 41.9}, "rates": [{"celsius": 25, "barrier_by_ωB97M-V_kJ_per_mol": 43.0, "log10_of_the_rate_per_second_with_1_mol_per_L_of_etchant": {"ωB97M-V": 5.3, "PBE0-D3(BJ)": 4.7, "r²SCAN-D4": 5.2, "LC-ωPBE-D3(BJ)": 5.2, "ωB97M-V in C-PCM": 2.9}}, {"celsius": 80, "barrier_by_ωB97M-V_kJ_per_mol": 43.7, "log10_of_the_rate_per_second_with_1_mol_per_L_of_etchant": {"ωB97M-V": 6.4, "PBE0-D3(BJ)": 6.1, "r²SCAN-D4": 6.4, "LC-ωPBE-D3(BJ)": 6.3, "ωB97M-V in C-PCM": 4.5}}], "another_path": {"mechanism": "binding first: the metal takes a new group, beside its waters or in place of one, and the bond breaks afterwards", "points": ["the reactants' complex", "saddle 1", "intermediate 1", {"point": "saddle 2", "what": "Between the two ends of its descents, H14 moves from O12 to O5.", "unstable_mode_per_cm": "727i", "that_mode_mostly_changes": ["O5–H14", "O12–H14"], "free_energy_at_25_C_kJ_per_mol": {"ωB97M-V": 11.0, "PBE0-D3(BJ)": 5.6, "r²SCAN-D4": -6.6, "LC-ωPBE-D3(BJ)": 6.6, "ωB97M-V in C-PCM": -15.8}, "energy_without_thermal_terms_by_ωB97M-V_kJ_per_mol": -71.5, "centre": "W6", "centre's_charge": 1.95, "centre's_neighbours": [{"atoms": "W6–O5", "group": "OH(W), which leaves", "length_ang": 2.231, "bond_order": 0.29, "charge": -0.86, "hydrogen_bonds_accepted": 0}, {"atoms": "W6–O7", "group": "O", "length_ang": 1.732, "bond_order": 1.69, "charge": -0.69, "hydrogen_bonds_accepted": 0, "angle_from_the_leaving_atom": 89}, {"atoms": "W6–O8", "group": "O", "length_ang": 1.735, "bond_order": 1.7, "charge": -0.68, "hydrogen_bonds_accepted": 0, "angle_from_the_leaving_atom": 167}, {"atoms": "W6–O9", "group": "OH", "length_ang": 1.927, "bond_order": 0.78, "charge": -0.81, "hydrogen_bonds_accepted": 0, "angle_from_the_leaving_atom": 83}, {"atoms": "W6–Cl10", "group": "Cl", "length_ang": 2.434, "bond_order": 0.59, "charge": -0.53, "hydrogen_bonds_accepted": 0, "angle_from_the_leaving_atom": 81}, {"atoms": "W6–O11", "group": "OH₂", "length_ang": 2.341, "bond_order": 0.22, "charge": -0.75, "hydrogen_bonds_accepted": 0, "angle_from_the_leaving_atom": 82}], "other_changing_bonds": [{"atoms": "O5–H14", "length_ang": 1.207, "bond_order": 0.41}, {"atoms": "O12–H14", "length_ang": 1.211, "bond_order": 0.41}]}, {"point": "intermediate 2", "what": "an intermediate with the bond whole, and a new group other than water on the metal", "molecules": "W₂H₈O₁₀Cl⁻", "free_energy_at_25_C_kJ_per_mol": {"ωB97M-V": -21.2, "PBE0-D3(BJ)": -5.8, "r²SCAN-D4": -25.9, "LC-ωPBE-D3(BJ)": -22.3, "ωB97M-V in C-PCM": -75.6}, "energy_without_thermal_terms_by_ωB97M-V_kJ_per_mol": -114.4, "centre": "W6", "centre's_charge": 2.0, "centre's_neighbours": [{"atoms": "W6–O5", "group": "OH(W), which leaves", "length_ang": 2.035, "bond_order": 0.55, "charge": -0.84, "hydrogen_bonds_accepted": 0}, {"atoms": "W6–O7", "group": "OH", "length_ang": 1.923, "bond_order": 0.81, "charge": -0.82, "hydrogen_bonds_accepted": 0, "angle_from_the_leaving_atom": 156}, {"atoms": "W6–O8", "group": "O", "length_ang": 1.732, "bond_order": 1.69, "charge": -0.7, "hydrogen_bonds_accepted": 0, "angle_from_the_leaving_atom": 97}, {"atoms": "W6–O9", "group": "O", "length_ang": 1.749, "bond_order": 1.55, "charge": -0.7, "hydrogen_bonds_accepted": 1, "angle_from_the_leaving_atom": 92}, {"atoms": "W6–Cl10", "group": "Cl", "length_ang": 2.584, "bond_order": 0.4, "charge": -0.66, "hydrogen_bonds_accepted": 0, "angle_from_the_leaving_atom": 79}, {"atoms": "W6–O11", "group": "OH₂", "length_ang": 2.337, "bond_order": 0.22, "charge": -0.76, "hydrogen_bonds_accepted": 0, "angle_from_the_leaving_atom": 79}]}, {"point": "saddle 3", "what": "Between the two ends of its descents, W6–O5 breaks.", "unstable_mode_per_cm": "75i", "that_mode_mostly_changes": ["O5–W6"], "free_energy_at_25_C_kJ_per_mol": {"ωB97M-V": 4.1, "PBE0-D3(BJ)": 16.8, "r²SCAN-D4": -1.2, "LC-ωPBE-D3(BJ)": 3.6, "ωB97M-V in C-PCM": -47.9}, "energy_without_thermal_terms_by_ωB97M-V_kJ_per_mol": -87.6, "centre": "W6", "centre's_charge": 1.98, "centre's_neighbours": [{"atoms": "W6–O5", "group": "OH(W), which leaves", "length_ang": 2.995, "bond_order": 0.05, "charge": -0.85, "hydrogen_bonds_accepted": 0}, {"atoms": "W6–O7", "group": "O", "length_ang": 1.744, "bond_order": 1.64, "charge": -0.72, "hydrogen_bonds_accepted": 0, "angle_from_the_leaving_atom": 69}, {"atoms": "W6–O8", "group": "OH", "length_ang": 1.955, "bond_order": 0.7, "charge": -0.79, "hydrogen_bonds_accepted": 1, "angle_from_the_leaving_atom": 81}, {"atoms": "W6–O9", "group": "O", "length_ang": 1.729, "bond_order": 1.7, "charge": -0.69, "hydrogen_bonds_accepted": 0, "angle_from_the_leaving_atom": 175}, {"atoms": "W6–Cl10", "group": "Cl", "length_ang": 2.434, "bond_order": 0.6, "charge": -0.53, "hydrogen_bonds_accepted": 0, "angle_from_the_leaving_atom": 82}, {"atoms": "W6–O11", "group": "OH", "length_ang": 2.025, "bond_order": 0.56, "charge": -0.87, "hydrogen_bonds_accepted": 1, "angle_from_the_leaving_atom": 72}]}, "the products' complex"], "barrier_at_25_C_kJ_per_mol": {"ωB97M-V": 51.2, "PBE0-D3(BJ)": 49.8, "r²SCAN-D4": 46.5, "LC-ωPBE-D3(BJ)": 47.0, "ωB97M-V in C-PCM": 75.8}}, "net_reaction": {"about": "That bond's reaction with the neutral reagent, between separate molecules in the continuum with no explicit water, each at 1 mol/L but for water, which is pure. Against eight measured equilibria, ωB97M-V's net reactions are 28 kJ/mol (109%) too favourable for the four in which HF replaces a borate's OH, and 6 (47%) off on average for the rest.", "smiles": "Cl + [O]=[W](=[O])([OH])[O][W](=[O])(=[O])[OH] >> [O]=[W](=[O])([OH])[Cl] + [O]=[W](=[O])([OH])[OH]", "free_energy_at_25_C_kJ_per_mol": {"ωB97M-V": -2.6, "PBE0-D3(BJ)": -6.2, "r²SCAN-D4": -5.7, "LC-ωPBE-D3(BJ)": 3.3, "CCSD(T)": 2.2, "ωB97M-V in C-PCM": -10.2}, "energy_without_thermal_terms_by_ωB97M-V_kJ_per_mol": 0.7}, "starts_in_the_search": 9645, "doubts": ["Some of these results are doubtful; see the notes after them."], "series": ["MO₂(OH)–OMO₂OH, in which what changes is the element M", "WO₂(OH)–OWO₂OH with each etchant"], "structures_ang": {"the separate cluster": ["O -0.228 2.588 -0.839", "W -0.956 1.049 -1.123", "O -0.570 0.574 -2.736", "O -2.811 1.260 -0.918", "O -0.239 -0.227 0.076", "W 1.154 -0.671 1.278", "O 2.332 -1.953 0.576", "O 2.083 0.738 1.639", "O 0.449 -1.233 2.748", "H -3.438 0.774 -1.482", "H 2.223 -2.899 0.780"], "the reactants' complex": ["O 0.105 3.104 -0.631", "W 1.119 1.565 -0.060", "O 2.150 1.295 -1.428", "O 2.119 2.401 1.086", "O 1.320 -0.262 0.722", "W 0.625 -1.890 1.207", "O 1.656 -2.638 2.387", "O 0.561 -2.932 -0.197", "O -1.073 -1.718 1.973", "Cl -3.093 0.069 0.581", "O 0.091 -1.606 -2.567", "O -0.565 0.557 -1.190", "O -0.552 1.587 1.589", "H -1.404 0.348 -0.712", "H -1.804 -1.231 1.486", "H -1.421 1.191 1.329", "H -0.476 2.971 -1.397", "H 0.928 -1.467 -3.036", "H -0.285 1.100 2.386", "H 0.315 -2.187 -1.804", "H -0.316 -0.256 -1.724"], "saddle 1": ["O 3.141 0.154 -0.589", "W 1.624 -0.453 -1.179", "O 1.476 0.451 -2.881", "O 2.006 -2.021 -1.815", "O 0.889 -1.033 0.562", "W 0.396 -0.851 2.330", "O -0.256 0.732 2.622", "O 1.849 -0.964 3.268", "O -0.700 -2.233 3.042", "Cl -2.477 -1.115 0.784", "O 0.723 1.560 -0.504", "O -1.876 1.861 -0.067", "O -0.607 -0.781 -1.637", "H 1.358 1.413 -2.847", "H -1.598 -2.233 2.649", "H -2.177 0.978 0.247", "H -1.021 -0.099 -2.190", "H 1.121 1.878 0.322", "H -1.216 -0.923 -0.865", "H -0.269 1.651 -0.379", "H -2.387 2.027 -0.874"], "intermediate 1": ["O 1.049 2.960 -0.486", "W 0.933 1.376 -1.195", "O 0.383 1.970 -2.964", "O 2.583 0.922 -1.512", "O 0.642 0.314 0.384", "W 0.478 -1.361 1.284", "O 2.119 -1.613 1.793", "O 0.323 -2.385 -0.129", "O -0.313 -2.466 2.677", "Cl -2.179 -0.732 1.074", "O -1.381 1.435 -0.956", "O 0.284 -0.642 -2.215", "O 0.264 0.215 3.022", "H 0.382 1.321 -3.684", "H -1.282 -2.486 2.723", "H -0.613 -0.624 -2.586", "H -0.362 -0.013 3.729", "H -1.729 0.743 -0.339", "H 0.023 1.109 2.728", "H -1.889 1.355 -1.779", "H 0.285 -1.395 -1.570"], "held point 1": ["O -1.905 -0.578 2.577", "W -0.465 0.416 1.709", "O 1.338 0.403 1.032", "O -0.370 1.668 2.916", "O -1.273 1.159 0.363", "W 0.304 0.303 -2.825", "O 1.094 0.027 -4.337", "O 1.643 1.020 -1.598", "O 0.287 -1.242 -2.005", "Cl -0.101 2.809 -3.093", "O -1.595 0.291 -3.161", "O -0.547 -1.604 0.516", "O 0.719 -1.077 3.118", "H -2.185 -1.398 2.141", "H 1.456 0.594 0.068", "H -0.017 -2.313 0.915", "H 1.829 1.971 -1.656", "H -2.004 1.097 -3.512", "H -0.220 -1.508 -0.417", "H 0.352 -1.179 4.012", "H 1.659 -0.859 3.235"], "the products' complex": ["O -1.237 -1.074 4.328", "W -0.747 -0.567 2.558", "O 0.352 -1.783 1.903", "O 0.057 0.999 2.497", "O -2.148 -0.481 1.482", "W 0.199 -1.085 -2.189", "O 1.378 -1.724 -3.291", "O -0.971 -2.353 -2.019", "O 1.194 -1.243 -0.585", "Cl -0.975 0.125 -3.974", "O -1.297 0.193 -0.976", "O 1.328 2.087 0.291", "O 1.207 0.950 -2.080", "H -1.640 -0.129 -0.100", "H 0.812 -1.462 0.306", "H 2.248 2.203 0.575", "H 1.258 1.364 -1.162", "H -1.078 1.128 -0.845", "H -1.720 -0.459 4.906", "H 0.874 1.667 1.061", "H 0.904 1.644 -2.687"], "saddle 2": ["O 1.293 0.848 2.446", "W 0.480 -0.544 1.711", "O -1.062 -0.845 2.524", "O 1.503 -1.967 1.875", "O 0.184 -0.150 -0.124", "W 1.274 1.091 -1.625", "O 0.723 0.022 -2.871", "O 2.147 2.313 -2.493", "O 2.806 0.164 -0.915", "Cl -0.791 2.373 -1.482", "O 1.719 2.404 0.262", "O -1.677 -1.305 -1.146", "O -3.131 -1.739 0.971", "H -0.744 -0.711 -0.655", "H 2.666 -0.729 -0.560", "H -2.143 -0.719 -1.764", "H -3.304 -2.678 1.140", "H 1.615 1.938 1.132", "H -2.315 -1.506 -0.382", "H 1.195 3.218 0.332", "H -2.436 -1.477 1.625"], "intermediate 2": ["O 0.363 0.636 3.753", "W -0.148 0.726 2.097", "O 1.610 0.785 1.201", "O -0.549 2.400 1.849", "O -0.868 0.378 -0.072", "W -0.325 -0.623 -1.760", "O 0.526 -0.857 -3.468", "O -1.846 -1.395 -2.058", "O 0.597 -1.786 -0.834", "Cl -1.130 1.625 -2.749", "O 1.550 0.734 -1.434", "O 0.390 -1.513 1.812", "O -1.895 -0.074 2.408", "H -1.465 1.115 -0.282", "H 2.242 0.094 1.457", "H 0.526 -1.743 0.856", "H -2.417 -0.275 1.616", "H 1.450 1.628 -1.800", "H -0.317 -2.098 2.128", "H 1.652 0.846 -0.444", "H 0.055 -0.602 -4.276"], "saddle 3": ["O -0.404 -1.261 3.191", "W -0.559 0.098 2.117", "O 1.398 -0.450 1.074", "O -2.077 0.831 2.550", "O -1.152 -0.808 0.489", "W -0.321 -0.713 -2.388", "O -1.955 -0.140 -2.177", "O 0.495 0.958 -1.786", "O 0.027 -0.683 -4.081", "Cl -1.022 -3.043 -2.303", "O 1.229 -1.466 -1.325", "O 0.698 1.268 3.037", "O -0.310 1.868 0.590", "H -1.936 -0.429 0.062", "H 1.359 -0.829 0.140", "H 2.093 0.225 1.085", "H -1.148 2.338 0.453", "H 1.274 -2.431 -1.245", "H 0.863 2.127 2.617", "H 1.466 0.978 -1.789", "H -0.019 1.562 -0.313"]}, "notes_on_the_results": {"doubts": ["The highest point of the climb is held point 1, and no saddle, so the barrier is only a rough one."]}, "run_times": ["search by a learned potential (OrbMol-v2) plus a model of solvation, 6 runs (10 to 21 atoms): 97 to 1,557 s each on 16 vCPUs (AMD EPYC, Intel Xeon).", "convergence of saddles, with the descents to their ends, by B3LYP-D4 in C-PCM water, in PySCF, 7 runs (21 atoms): 594 to 993 s each on 8 vCPUs (AMD EPYC).", "relaxation of the lowest candidates by B3LYP-D4 in C-PCM water, in PySCF, 10 runs (11 to 21 atoms): 52 to 745 s each on 8 vCPUs (AMD EPYC, Intel Xeon).", "vibrations by B3LYP-D4 in C-PCM water, in PySCF, 10 runs (11 to 21 atoms): 156 to 1,500 s each on 16 vCPUs (AMD EPYC, Intel Xeon).", "def2-TZVPD single points in PySCF, in four functionals in SMD water, and in ωB97M-V also in C-PCM and a vacuum, 14 runs (21 atoms): 571 to 1,153 s each on 8 vCPUs (AMD EPYC, Intel Xeon).", "relaxation of the lowest candidates by B3LYP-D4 in C-PCM water, in PySCF, 4 runs (2 to 10 atoms): 16 to 97 s each on 4 vCPUs (AMD EPYC).", "vibrations by B3LYP-D4 in C-PCM water, in PySCF, 4 runs (2 to 10 atoms): 7 to 132 s each on 4 vCPUs (AMD EPYC, Intel Xeon).", "search by a learned potential (OrbMol-v2) plus a model of solvation, 3 runs (2 to 7 atoms): 9 to 144 s each on 4 vCPUs (AMD EPYC).", "def2-TZVPD single points in PySCF, in four functionals in SMD water, and in ωB97M-V also in C-PCM and a vacuum, 5 runs (2 to 11 atoms): 9 to 511 s each on 4 vCPUs (AMD EPYC, Intel Xeon)."]}